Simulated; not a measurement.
{"material": "amorphous Be₀.₅Zr₀.₅O₁.₀₉N₀.₂₇ on monolayer WS₂", "family": "amorphous insulators on monolayer channels", "design": {"channel": "WS2", "host": "Zr", "guest": "Be", "share": 0.5, "nitrogen": 0.2}, "what": "one cell of amorphous Be₀.₅Zr₀.₅O₁.₀₉N₀.₂₇", "formula": "Be25Zr25N14O54", "method": "Quenched from the melt with the learned potential PET-MAD, which also gave the vibrations, and relaxed with its cell in r²SCAN (our DFT code). The gap with vibrations is from one snapshot, so its difference from the gap at rest is noisy. A gap is at Γ. It passes over one filled level for every 20 anions, and up to as many empty ones that are spread over fewer than ten atoms. The optical permittivity is from r²SCAN in VASP.", "check_against_measurements": {"summary": "This method failed its check, against 20 barriers for holes by photoemission on MoS₂ and WS₂ of one or more layers. A change of insulator was 1.31 eV off (root mean square), where 0.5 was allowed and predicting no change gives 1.28. The values were 1.0 eV off, and the worst, one each of TiO₂ and ZnO, 2.5 eV. Three changes of channel on silica were 0.95 eV off, against 0.57. Six conduction edges by internal photoemission were from 0.4 eV too low to 1.4 eV too high. These figures are from before hydrogen was tethered to the anions in the melt. The channel's gap, which the barrier for electrons subtracts, is unchecked, as are the density, the permittivity and the bonds.", "properties": {}}, "caveats": ["By our own rule, a cell is partly crystallised if its cations' strongest Bragg peak is over half a perfect crystal's. Glassy ones have 0.15 to 0.4 of it, and some lie between.", "The hybrid's gaps of these glasses can miss those of real films by about 2 eV either way. Silica's is 9.9 eV against a measured 8.9 (Afanas'ev and Stesmans, 2000)."], "quench_ps": 14.4, "partly_crystallised": false, "density_g_cm3": 4.395, "optical_permittivity_zz": 4.435, "gap_ev": {"r2scan": 3.521, "hse06": 4.379, "dielectric_dependent_pbe0": 4.931, "dielectric_dependent_pbe0_with_vibrations": 4.789}, "cations": {"Be": {"anions_around": 3.44, "median_bond_angstrom": 1.611}, "Zr": {"anions_around": 6.12, "median_bond_angstrom": 2.142}}, "largest_force_left_ev_angstrom": 0.051, "structure_from_learned_potential": {"lattice_angstrom": [[11.066, 0.0, 0.0], [0.0, 11.066, 0.0], [0.0, 0.0, 11.066]], "sites_fractional": [["Zr", 0.3041, 0.7259, 0.461], ["Be", 0.0454, 0.0998, 0.2967], ["Zr", 0.395, 0.1463, 0.6874], ["Be", 0.1083, 0.8407, 0.894], ["Zr", 0.0553, 0.1849, 0.5746], ["O", 0.7566, 0.6486, 0.5452], ["O", 0.118, 0.7671, 0.177], ["O", 0.2934, 0.1266, 0.0882], ["O", 0.8617, 0.9791, 0.0295], ["Zr", 0.5796, 0.6594, 0.452], ["N", 0.0199, 0.5614, 0.9327], ["Zr", 0.8476, 0.7309, 0.6925], ["O", 0.73, 0.1411, 0.8143], ["N", 0.5985, 0.2923, 0.106], ["Zr", 0.5916, 0.6596, 0.8933], ["Be", 0.6695, 0.4595, 0.6693], ["O", 0.4897, 0.7196, 0.0715], ["Be", 0.0215, 0.9015, 0.5003], ["N", 0.0182, 0.3228, 0.8506], ["Zr", 0.7928, 0.919, 0.3219], ["O", 0.9707, 0.9635, 0.2855], ["N", 0.1773, 0.6226, 0.3547], ["N", 0.8822, 0.8591, 0.5342], ["O", 0.402, 0.5661, 0.5331], ["O", 0.7689, 0.6228, 0.8346], ["N", 0.3582, 0.9126, 0.1554], ["Zr", 0.097, 0.4603, 0.3816], ["O", 0.1674, 0.9329, 0.0009], ["Zr", 0.0303, 0.4815, 0.7215], ["N", 0.1729, 0.3395, 0.0501], ["O", 0.8512, 0.9082, 0.7872], ["O", 0.8606, 0.2238, 0.5802], ["Zr", 0.3698, 0.8202, 0.759], ["O", 0.763, 0.0487, 0.4493], ["O", 0.8428, 0.6799, 0.0881], ["O", 0.5286, 0.0253, 0.3107], ["O", 0.4354, 0.2316, 0.3], ["O", 0.4132, 0.6461, 0.8316], ["Be", 0.4563, 0.3271, 0.0693], ["Zr", 0.828, 0.5667, 0.2364], ["O", 0.6948, 0.8657, 0.1641], ["Zr", 0.9945, 0.4118, 0.0293], ["Zr", 0.5238, 0.9532, 0.5046], ["Be", 0.1145, 0.76, 0.6927], ["Be", 0.1712, 0.199, 0.1024], ["Zr", 0.6258, 0.1979, 0.269], ["Be", 0.1095, 0.7506, 0.3197], ["Be", 0.1965, 0.9661, 0.4372], ["Zr", 0.5091, 0.5625, 0.185], ["O", 0.3848, 0.9716, 0.6483], ["O", 0.6157, 0.5307, 0.0306], ["O", 0.6351, 0.3957, 0.5515], ["O", 0.1836, 0.0689, 0.3374], ["Be", 0.3463, 0.3329, 0.278], ["O", 0.2511, 0.5869, 0.0966], ["N", 0.007, 0.6613, 0.6766], ["Be", 0.7338, 0.0104, 0.0906], ["Be", 0.8612, 0.8776, 0.9274], ["O", 0.4375, 0.3335, 0.6656], ["O", 0.5545, 0.8155, 0.7898], ["O", 0.5106, 0.1582, 0.5415], ["O", 0.1268, 0.8352, 0.4267], ["Be", 0.1425, 0.6152, 0.1939], ["Be", 0.777, 0.9614, 0.5588], ["O", 0.0882, 0.8834, 0.7591], ["Be", 0.258, 0.4461, 0.1036], ["Be", 0.8381, 0.7348, 0.4624], ["N", 0.6505, 0.5541, 0.2984], ["O", 0.8251, 0.4233, 0.1149], ["O", 0.5048, 0.0977, 0.8169], ["O", 0.9795, 0.1772, 0.3986], ["Zr", 0.517, 0.8438, 0.2306], ["O", 0.7366, 0.3628, 0.9071], ["Zr", 0.2137, 0.3135, 0.8657], ["O", 0.7179, 0.8172, 0.9428], ["Be", 0.9469, 0.6731, 0.9911], ["Be", 0.9792, 0.9702, 0.7464], ["N", 0.4422, 0.6894, 0.3133], ["Zr", 0.0222, 0.9418, 0.1115], ["Zr", 0.5978, 0.2171, 0.9304], ["O", 0.0363, 0.5152, 0.1928], ["O", 0.7485, 0.0787, 0.2129], ["Be", 0.8386, 0.1682, 0.4337], ["O", 0.4715, 0.778, 0.5621], ["Be", 0.5354, 0.2971, 0.5676], ["Be", 0.6986, 0.4066, 0.049], ["O", 0.0609, 0.1242, 0.1473], ["Be", 0.7743, 0.4817, 0.831], ["N", 0.6325, 0.8313, 0.3998], ["Be", 0.7505, 0.78, 0.0718], ["O", 0.8636, 0.7332, 0.327], ["O", 0.4218, 0.3027, 0.935], ["O", 0.3637, 0.9047, 0.9193], ["O", 0.6301, 0.0487, 0.0021], ["Zr", 0.3941, 0.5107, 0.7023], ["O", 0.9079, 0.4891, 0.3837], ["O", 0.2211, 0.3482, 0.3239], ["Zr", 0.3454, 0.0657, 0.2632], ["O", 0.2444, 0.7385, 0.6405], ["O", 0.1035, 0.0117, 0.5416], ["O", 0.6618, 0.9589, 0.6371], ["N", 0.82, 0.4335, 0.6992], ["Zr", 0.8254, 0.3922, 0.5094], ["O", 0.2203, 0.1974, 0.7129], ["N", 0.0497, 0.387, 0.5587], ["Be", 0.1609, 0.5915, 0.8934], ["O", 0.3868, 0.4118, 0.1615], ["O", 0.342, 0.9221, 0.4183], ["Be", 0.3026, 0.9935, 0.0261], ["O", 0.9771, 0.1067, 0.7262], ["O", 0.5797, 0.5207, 0.7528], ["O", 0.201, 0.728, 0.8907], ["Zr", 0.2953, 0.7687, 0.0524], ["O", 0.7505, 0.2739, 0.378], ["Zr", 0.6558, 0.9632, 0.8271], ["Zr", 0.8617, 0.2513, 0.7721], ["O", 0.9811, 0.8062, 0.9586], ["N", 0.2189, 0.482, 0.793]]}, "structure_after_r2scan": {"lattice_angstrom": [[10.735, -0.066, -0.069], [-0.066, 11.235, 0.025], [-0.069, 0.025, 11.172]], "sites_fractional": [["Zr", 0.2957, 0.7363, 0.458], ["Be", 0.0457, 0.0999, 0.2925], ["Zr", 0.3881, 0.1404, 0.6843], ["Be", 0.1098, 0.8389, 0.8912], ["Zr", 0.0565, 0.1834, 0.5762], ["O", 0.7581, 0.6562, 0.5425], ["O", 0.1157, 0.766, 0.1782], ["O", 0.2967, 0.1245, 0.0798], ["O", 0.8639, 0.9752, 0.0266], ["Zr", 0.5772, 0.6631, 0.45], ["N", 0.024, 0.5623, 0.9357], ["Zr", 0.8391, 0.7337, 0.6959], ["O", 0.7347, 0.1368, 0.8267], ["N", 0.601, 0.29, 0.104], ["Zr", 0.5933, 0.6597, 0.8979], ["Be", 0.6635, 0.4458, 0.661], ["O", 0.4907, 0.7224, 0.0717], ["Be", 0.0286, 0.908, 0.5079], ["N", 0.0159, 0.3251, 0.8514], ["Zr", 0.7974, 0.9251, 0.3283], ["O", 0.9762, 0.9621, 0.2815], ["N", 0.1646, 0.6279, 0.3637], ["N", 0.8846, 0.867, 0.5364], ["O", 0.4069, 0.5704, 0.5368], ["O", 0.769, 0.6203, 0.8335], ["N", 0.3595, 0.9135, 0.1522], ["Zr", 0.0981, 0.4619, 0.3839], ["O", 0.1708, 0.9299, 0.9959], ["Zr", 0.0241, 0.4814, 0.7197], ["N", 0.1726, 0.3396, 0.0508], ["O", 0.8453, 0.9079, 0.7901], ["O", 0.8584, 0.2204, 0.5787], ["Zr", 0.3709, 0.816, 0.7588], ["O", 0.7569, 0.0502, 0.4514], ["O", 0.8462, 0.6811, 0.0921], ["O", 0.5334, 0.0241, 0.3044], ["O", 0.439, 0.2288, 0.2961], ["O", 0.4198, 0.6413, 0.8216], ["Be", 0.4579, 0.3308, 0.0673], ["Zr", 0.8315, 0.5667, 0.2365], ["O", 0.7042, 0.8663, 0.1685], ["Zr", 0.9914, 0.4143, 0.0261], ["Zr", 0.5259, 0.9559, 0.5035], ["Be", 0.1096, 0.7608, 0.6908], ["Be", 0.1719, 0.1968, 0.0957], ["Zr", 0.6308, 0.1954, 0.2624], ["Be", 0.0652, 0.7488, 0.3314], ["Be", 0.1994, 0.9705, 0.4319], ["Zr", 0.4983, 0.5696, 0.1824], ["O", 0.3881, 0.9673, 0.6512], ["O", 0.6066, 0.5267, 0.0304], ["O", 0.6263, 0.3909, 0.5427], ["O", 0.1866, 0.0719, 0.3341], ["Be", 0.3528, 0.3322, 0.2784], ["O", 0.2619, 0.5883, 0.1151], ["N", 0.0001, 0.6606, 0.6807], ["Be", 0.7373, 0.0086, 0.0923], ["Be", 0.8591, 0.874, 0.9273], ["O", 0.431, 0.3281, 0.6623], ["O", 0.5636, 0.8083, 0.7823], ["O", 0.4999, 0.1559, 0.537], ["O", 0.1238, 0.8399, 0.4271], ["Be", 0.1449, 0.6203, 0.2058], ["Be", 0.7786, 0.9677, 0.5639], ["O", 0.0865, 0.8822, 0.7578], ["Be", 0.2546, 0.447, 0.1131], ["Be", 0.8525, 0.7384, 0.4666], ["N", 0.6491, 0.5667, 0.2942], ["O", 0.8225, 0.428, 0.1186], ["O", 0.5022, 0.1018, 0.8164], ["O", 0.9803, 0.1717, 0.3989], ["Zr", 0.5205, 0.8446, 0.2313], ["O", 0.7352, 0.3617, 0.9083], ["Zr", 0.217, 0.3177, 0.8671], ["O", 0.7159, 0.8138, 0.9487], ["Be", 0.9485, 0.6724, 0.9914], ["Be", 0.9754, 0.9695, 0.7481], ["N", 0.4349, 0.6957, 0.312], ["Zr", 0.0263, 0.9391, 0.1099], ["Zr", 0.5977, 0.2148, 0.9334], ["O", 0.0412, 0.5143, 0.1953], ["O", 0.7585, 0.0778, 0.2128], ["Be", 0.8377, 0.1675, 0.4361], ["O", 0.4714, 0.7824, 0.5558], ["Be", 0.5238, 0.2926, 0.5606], ["Be", 0.695, 0.4068, 0.0477], ["O", 0.0617, 0.1215, 0.1441], ["Be", 0.7444, 0.4784, 0.8206], ["N", 0.6379, 0.8325, 0.398], ["Be", 0.754, 0.781, 0.0765], ["O", 0.9055, 0.7295, 0.3384], ["O", 0.4199, 0.3069, 0.9346], ["O", 0.3745, 0.9047, 0.9153], ["O", 0.6266, 0.0457, 0.0064], ["Zr", 0.3977, 0.505, 0.6989], ["O", 0.9038, 0.4844, 0.3837], ["O", 0.2302, 0.3568, 0.3313], ["Zr", 0.3483, 0.0659, 0.2554], ["O", 0.24, 0.7417, 0.6379], ["O", 0.1166, 0.0169, 0.5424], ["O", 0.6607, 0.9675, 0.6407], ["N", 0.814, 0.428, 0.6959], ["Zr", 0.8243, 0.3863, 0.508], ["O", 0.2143, 0.2006, 0.7158], ["N", 0.0446, 0.3859, 0.5615], ["Be", 0.1623, 0.594, 0.8851], ["O", 0.3897, 0.4087, 0.1625], ["O", 0.3445, 0.9278, 0.4149], ["Be", 0.3109, 0.9911, 0.0196], ["O", 0.9745, 0.1035, 0.724], ["O", 0.5893, 0.5015, 0.7604], ["O", 0.2076, 0.7279, 0.8896], ["Zr", 0.2887, 0.77, 0.0603], ["O", 0.752, 0.2711, 0.3759], ["Zr", 0.6476, 0.964, 0.8315], ["Zr", 0.8598, 0.2499, 0.7711], ["O", 0.9813, 0.8024, 0.9547], ["N", 0.2192, 0.4834, 0.792]]}, "run_times": ["r²SCAN and HSE06 on the channel in our DFT code, 2 runs (3 to 12 atoms): 22 to 28 s each on 16 vCPUs (AMD EPYC, Intel Xeon).", "melt, quench and vibrations of the glass with PET-MAD, 6 runs (118 atoms): 1,727 to 2,788 s each on 4 vCPUs (AMD EPYC).", "r²SCAN relaxation of the glass in our DFT code, 6 runs (118 atoms): 115 to 285 s each on 16 vCPUs (AMD EPYC, Intel Xeon).", "levels of the glass in our DFT code, once with HSE06 and twice with dielectric-dependent PBE0, 6 runs (118 atoms): 166 to 316 s each on 16 vCPUs (AMD EPYC, Intel Xeon).", "melt and quench of the film with PET-MAD, 16 runs (144 atoms): 1,504 to 3,617 s each on 4 vCPUs (AMD EPYC, Intel Xeon).", "relaxation of the sheet on the film with PET-MAD and D3, 16 runs (180 atoms): 311 to 709 s each on 4 vCPUs (AMD EPYC, Intel Xeon).", "r²SCAN+rVV10 relaxation of the stack in our DFT code, 16 runs (180 atoms): 58 to 144 s each on 16 vCPUs (AMD EPYC, Intel Xeon)."]}